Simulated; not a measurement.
{"material": "K(110) on WB(112) (α-MoB structure)", "family": "metal films on borides", "design": {"metal": "K(110)", "substrate": "WB(112)"}, "interface": "K(110) on WB(112) (α-MoB structure)", "metal_structure": "bcc", "model": "A clean film on a clean face, at 0 K. It is strained to a common cell with at least six of its atoms to a layer, and never to a smaller one or a multiple of that, even where the two lattices match, so it usually meets the face at many different sites. The work of adhesion is the work to part them, or twice the metal's surface energy if that is less. The contact angle follows from it by the Young–Dupré equation.", "method": "r²SCAN+rVV10 with PAW at 450 eV, in the DFT code. The learned potential PET-MAD searched for the face's reconstruction and the film's placing, and DFT relaxed the lowest that it found, with the ceramic's lower half held and the film's outer layers rigid. There is no dipole correction. Each material's crystal and surface energy, and an insulator's band edges, were calculated once beforehand, and aren't among this design's timed runs.", "check_against_measurements": {"summary": "The work of adhesion was compared with published wetting, mostly read at second hand (Samsonov 1973, Passerone 2006 and 2007, and others). Nearly all is of liquid drops, whose works were divided by 0.78, the median ratio of the liquids' measured tensions to the calculated surface energies. On 18 pairs, changes were 1.21 J/m² off, against 1.36 for predicting none. All 18 were calculated to wet fully, though 13 were measured at over 90°, perhaps on oxidised faces. Each value is then twice the metal's surface energy, whatever the substrate. With one disputed pair, Cu on TiB₂, the method is no better than predicting no change. The height is unchecked. Those pairs are all on TiB₂, ZrB₂ and HfB₂, so the other borides are unchecked, as are films of Sb, Bi and compounds.", "properties": {"work of adhesion": {"bar": "missed, with an error in a change of 1.21 J/m² where at most 0.45 was allowed, and 55% of signs right where 80% were needed", "least_change_taken_as_resolved": "1.3 J/m²"}}}, "caution": "Some of these results are doubtful; see the notes after them.", "work_of_adhesion_J_per_m2": 0.26, "work_to_part_J_per_m2": 1.2, "work_to_part_before_sides_relax_J_per_m2": 1.24, "work_to_part_by_PET_MAD_J_per_m2": 0.97, "given_back_as_sides_relax_J_per_m2": {"film": 0.01, "ceramic": 0.03}, "contact_angle_degrees": 0, "metal_surface_energy_J_per_m2": 0.13, "ceramic_surface_energy_mean_of_both_faces_J_per_m2": 2.81, "first_layer_above_highest_ceramic_atom_angstrom": 2.55, "first_layer_to_nearest_ceramic_atom": {"K–B": {"least_angstrom": 2.96, "mean_angstrom": 2.97, "film_atoms": 6, "film_atoms_near_the_least": 6, "near_means_within_angstrom": 0.35}, "K–W": {"least_angstrom": 3.68, "mean_angstrom": 3.7, "film_atoms": 6, "film_atoms_near_the_least": 6, "near_means_within_angstrom": 0.35}}, "in_the_top_angstrom_of_a_cell_of_the_bare_face": "4 B and 4 W", "area_angstrom2": 115.5, "film_principal_strains": [0.0071, -0.0379], "angle_as_laid_between_film_shortest_in_plane_bond_and_face_shortest_repeat_degrees": 0.0, "k_mesh": [6, 1, 1], "crystals": ["WB is indexed in I41/amd, with a = 3.124 Å, c = 16.869 Å, as DFT relaxed it. It started from the Crystallography Open Database's entry 9008954, which PET-MAD relaxed first."], "registry": "Every atom of the first layer ends atop one B of the ceramic, within 0.44 Å sideways.", "structure_relaxed_by_PET_MAD": {"cell_angstrom": [[4.417, 0.0, 0.0], [0.0, 26.156, 0.0], [0.0, 0.0, 32.414]], "elements": ["B", "B", "B", "B", "B", "B", "W", "W", "W", "W", "W", "W", "W", "W", "W", "W", "W", "W", "B", "B", "B", "B", "B", "B", "B", "B", "B", "B", "B", "B", "W", "W", "W", "W", "W", "W", "W", "W", "W", "W", "W", "W", "B", "B", "B", "B", "B", "B", "B", "B", "B", "B", "B", "B", "W", "W", "W", "W", "W", "W", "W", "W", "W", "W", "W", "W", "B", "B", "B", "B", "B", "B", "B", "B", "B", "B", "B", "B", "W", "W", "W", "W", "W", "W", "W", "W", "W", "W", "W", "W", "B", "B", "B", "B", "B", "B", "K", "K", "K", "K", "K", "K", "K", "K", "K", "K", "K", "K", "K", "K", "K", "K", "K", "K", "K", "K", "K", "K", "K", "K"], "positions_angstrom": [[3.302, 6.413, 5.5], [3.302, 15.132, 5.5], [3.302, 23.851, 5.5], [0.013, 2.053, 5.5], [0.013, 10.772, 5.5], [0.013, 19.491, 5.5], [2.204, 2.634, 5.838], [2.204, 11.353, 5.838], [2.204, 20.072, 5.838], [1.11, 6.994, 5.838], [1.11, 15.713, 5.838], [1.11, 24.432, 5.838], [3.298, 0.02, 6.148], [3.298, 8.739, 6.148], [3.298, 17.458, 6.148], [0.016, 4.379, 6.148], [0.016, 13.098, 6.148], [0.016, 21.817, 6.148], [2.252, 5.002, 5.744], [2.252, 13.721, 5.744], [2.252, 22.44, 5.744], [1.062, 0.642, 5.743], [1.062, 9.361, 5.743], [1.062, 18.08, 5.743], [1.091, 5.796, 7.663], [1.091, 14.515, 7.663], [1.091, 23.234, 7.663], [2.222, 1.437, 7.663], [2.222, 10.156, 7.663], [2.222, 18.874, 7.663], [0.025, 2.096, 7.854], [0.025, 10.815, 7.854], [0.025, 19.534, 7.854], [3.288, 6.456, 7.854], [3.288, 15.174, 7.854], [3.288, 23.893, 7.854], [1.104, 8.185, 8.246], [1.104, 16.904, 8.246], [1.104, 25.623, 8.246], [2.209, 3.826, 8.246], [2.209, 12.545, 8.246], [2.209, 21.264, 8.246], [0.0, 4.491, 8.42], [0.0, 13.21, 8.42], [0.0, 21.928, 8.42], [3.313, 0.132, 8.42], [3.313, 8.85, 8.42], [3.313, 17.569, 8.42], [3.297, 5.246, 9.817], [3.297, 13.964, 9.816], [3.297, 22.684, 9.817], [0.015, 0.887, 9.817], [0.015, 9.606, 9.816], [0.014, 18.325, 9.816], [2.23, 1.566, 9.971], [2.23, 10.284, 9.971], [2.229, 19.004, 9.971], [1.085, 5.924, 9.971], [1.084, 14.644, 9.971], [1.084, 23.362, 9.972], [3.293, 7.647, 10.365], [3.292, 16.366, 10.365], [3.293, 25.085, 10.366], [0.022, 3.288, 10.366], [0.021, 12.007, 10.365], [0.021, 20.726, 10.366], [2.21, 3.964, 10.553], [2.208, 12.684, 10.554], [2.209, 21.401, 10.554], [1.104, 8.325, 10.553], [1.102, 17.043, 10.553], [1.103, 25.762, 10.554], [1.052, 4.736, 12.326], [1.052, 13.455, 12.326], [1.051, 22.174, 12.328], [2.26, 0.379, 12.333], [2.259, 9.098, 12.328], [2.258, 17.816, 12.329], [0.041, 1.028, 12.052], [0.04, 9.747, 12.051], [0.038, 18.466, 12.053], [3.276, 5.387, 12.052], [3.274, 14.105, 12.051], [3.274, 22.824, 12.053], [1.08, 7.107, 12.382], [1.08, 15.825, 12.381], [1.08, 24.545, 12.384], [2.236, 2.749, 12.383], [2.236, 11.468, 12.381], [2.236, 20.186, 12.384], [0.024, 3.341, 12.728], [0.024, 12.06, 12.723], [0.023, 20.778, 12.725], [3.291, 7.701, 12.724], [3.292, 16.421, 12.726], [3.291, 25.14, 12.728], [0.557, 22.244, 15.25], [2.524, 17.861, 15.252], [5.018, 13.537, 15.237], [-1.772, 9.175, 15.236], [0.697, 4.825, 15.246], [2.676, 26.625, 15.245], [2.539, 23.873, 19.304], [4.512, 19.485, 19.31], [2.673, 15.189, 19.29], [0.667, 10.898, 19.23], [2.998, 6.54, 19.299], [0.576, 2.131, 19.299], [0.688, 21.731, 23.165], [2.16, 17.372, 23.165], [3.632, 13.012, 23.165], [0.688, 8.653, 23.165], [2.16, 4.294, 23.165], [3.632, 26.09, 23.165], [2.16, 23.911, 26.914], [3.632, 19.551, 26.914], [0.688, 15.192, 26.914], [2.16, 10.833, 26.914], [3.632, 6.473, 26.914], [0.688, 2.114, 26.914]]}, "structure_relaxed_by_DFT": {"cell_angstrom": [[4.417, 0.0, 0.0], [0.0, 26.156, 0.0], [0.0, 0.0, 32.414]], "elements": ["B", "B", "B", "B", "B", "B", "W", "W", "W", "W", "W", "W", "W", "W", "W", "W", "W", "W", "B", "B", "B", "B", "B", "B", "B", "B", "B", "B", "B", "B", "W", "W", "W", "W", "W", "W", "W", "W", "W", "W", "W", "W", "B", "B", "B", "B", "B", "B", "B", "B", "B", "B", "B", "B", "W", "W", "W", "W", "W", "W", "W", "W", "W", "W", "W", "W", "B", "B", "B", "B", "B", "B", "B", "B", "B", "B", "B", "B", "W", "W", "W", "W", "W", "W", "W", "W", "W", "W", "W", "W", "B", "B", "B", "B", "B", "B", "K", "K", "K", "K", "K", "K", "K", "K", "K", "K", "K", "K", "K", "K", "K", "K", "K", "K", "K", "K", "K", "K", "K", "K"], "positions_angstrom": [[3.302, 6.413, 5.5], [3.302, 15.132, 5.5], [3.302, 23.851, 5.5], [0.013, 2.053, 5.5], [0.013, 10.772, 5.5], [0.013, 19.491, 5.5], [2.204, 2.634, 5.838], [2.204, 11.353, 5.838], [2.204, 20.072, 5.838], [1.11, 6.994, 5.838], [1.11, 15.713, 5.838], [1.11, 24.432, 5.838], [3.298, 0.02, 6.148], [3.298, 8.739, 6.148], [3.298, 17.458, 6.148], [0.016, 4.379, 6.148], [0.016, 13.098, 6.148], [0.016, 21.817, 6.148], [2.252, 5.002, 5.744], [2.252, 13.721, 5.744], [2.252, 22.44, 5.744], [1.062, 0.642, 5.743], [1.062, 9.361, 5.743], [1.062, 18.08, 5.743], [1.091, 5.796, 7.663], [1.091, 14.515, 7.663], [1.091, 23.234, 7.663], [2.222, 1.437, 7.663], [2.222, 10.156, 7.663], [2.222, 18.874, 7.663], [0.025, 2.096, 7.854], [0.025, 10.815, 7.854], [0.025, 19.534, 7.854], [3.288, 6.456, 7.854], [3.288, 15.174, 7.854], [3.288, 23.893, 7.854], [1.104, 8.185, 8.246], [1.104, 16.904, 8.246], [1.104, 25.623, 8.246], [2.209, 3.826, 8.246], [2.209, 12.545, 8.246], [2.209, 21.264, 8.246], [0.0, 4.491, 8.42], [0.0, 13.21, 8.42], [0.0, 21.928, 8.42], [3.313, 0.132, 8.42], [3.313, 8.85, 8.42], [3.313, 17.569, 8.42], [3.292, 5.246, 9.818], [3.292, 13.965, 9.818], [3.292, 22.684, 9.818], [0.021, 0.887, 9.819], [0.021, 9.606, 9.818], [0.021, 18.325, 9.818], [2.239, 1.561, 9.964], [2.238, 10.28, 9.964], [2.238, 18.999, 9.963], [1.075, 5.921, 9.964], [1.074, 14.639, 9.964], [1.074, 23.359, 9.964], [3.291, 7.642, 10.35], [3.29, 16.361, 10.35], [3.291, 25.08, 10.35], [0.022, 3.282, 10.349], [0.022, 12.001, 10.349], [0.022, 20.72, 10.348], [2.207, 3.946, 10.542], [2.207, 12.664, 10.541], [2.207, 21.383, 10.54], [1.106, 8.305, 10.541], [1.106, 17.024, 10.541], [1.106, 25.742, 10.541], [1.062, 4.702, 12.318], [1.061, 13.421, 12.32], [1.062, 22.141, 12.325], [2.253, 0.343, 12.323], [2.252, 9.061, 12.318], [2.252, 17.78, 12.316], [0.026, 1.0, 12.056], [0.025, 9.719, 12.055], [0.024, 18.438, 12.056], [3.289, 5.36, 12.055], [3.287, 14.079, 12.054], [3.288, 22.797, 12.055], [1.104, 7.094, 12.378], [1.103, 15.812, 12.377], [1.104, 24.531, 12.379], [2.21, 2.733, 12.378], [2.21, 11.453, 12.378], [2.21, 20.172, 12.378], [0.013, 3.307, 12.714], [0.013, 12.025, 12.711], [0.013, 20.744, 12.712], [3.3, 7.667, 12.714], [3.299, 16.386, 12.715], [3.301, 25.104, 12.714], [0.641, 22.261, 15.272], [2.494, 17.9, 15.261], [5.093, 13.534, 15.263], [-1.839, 9.175, 15.269], [0.766, 4.814, 15.269], [2.614, 26.618, 15.274], [2.522, 23.901, 19.321], [4.504, 19.537, 19.3], [2.644, 15.217, 19.242], [0.696, 10.919, 19.247], [3.034, 6.582, 19.312], [0.562, 2.166, 19.319], [0.688, 21.732, 23.184], [2.16, 17.373, 23.184], [3.633, 13.013, 23.184], [0.688, 8.654, 23.184], [2.16, 4.295, 23.184], [3.633, 26.092, 23.184], [2.16, 23.912, 26.933], [3.633, 19.552, 26.933], [0.688, 15.193, 26.933], [2.16, 10.834, 26.933], [3.633, 6.474, 26.933], [0.688, 2.115, 26.933]]}, "work_of_adhesion_is_capped": "The calculated work to part is larger than the metal's own work of cohesion, so the work of adhesion is the latter. The work to part is the interface's, and a margin of under about 0.1 J/m² doesn't settle which would break first.", "notes_on_the_results": {"warnings": ["The first layer's atoms have moved sideways against one another by 1.3 Å in rms, so that layer has turned or rearranged under the rest of the film, and the results are for that structure. In PET-MAD this placing takes 0.97 J/m² to part, against a median of 0.95 for all 16."]}, "run_times": ["search of a film's placings with PET-MAD (120 atoms): 177 s on 16 vCPUs (AMD EPYC).", "r²SCAN+rVV10 relaxation of a slab, 5 runs (24 to 120 atoms): 16 to 226 s each on 16 vCPUs (AMD EPYC, Intel Xeon)."]}